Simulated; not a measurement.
{"formula": "BaAu2GeTe2Se2", "space_group": "C2", "property": "refractive index and optical absorption", "method": {"name": "r²SCAN+rVV10 by independent particles, moved to HSE06's gap, without excitons, local fields, phonons or spin–orbit coupling", "program": "dft", "known_error": "In our tests on 54 crystals with direct gaps over 1.2 eV, it missed the refractive index measured below the gap by 3% on average, while Abbe numbers were about a quarter too high, and absorption near the edge was often only half the measured."}, "notes": ["If p, d or f levels of Au and Te form a band edge, spin–orbit coupling mixes them, which can brighten a weak or forbidden transition, though not one that parity forbids, and can shrink the spread between polarisations.", "Coordinates of k are in the reciprocal axes of the conventional cell.", "The remaining notes are on the crystal's structure and ground state.", "Without spin–orbit coupling, a narrow gap in r²SCAN+rVV10 of a compound of Sb, Te, Hg or Tl can be too wide as well as too narrow."], "caution": "Some of these results are doubtful; see the notes after them.", "values": {"refractive_index_at_long_wavelengths": 3.08, "electronic_permittivity": 9.52, "refractive_index_at_589_nm": 3.3, "refractive_index_at_589_nm_by_polarisation": {"along b": 3.15, "nearly perpendicular to the ab plane": 3.22, "at 5° from a": 3.52}, "birefringence_at_long_wavelengths": 0.346, "birefringence_at_589_nm": 0.372, "abbe_number": null, "onset_of_direct_absorption_at_1_per_μm_eV": 0.85, "onset_above_band_gap_eV": 0.02, "onset_of_direct_absorption_at_10_per_μm_eV": 1.89, "direct_absorption_at_589_nm_per_μm": 16, "efficiency_of_an_ideal_solar_cell_0.5_μm_thick_by_direct_absorption_percent": 24.1}, "structure": {"cell": {"a": 10.39, "b": 8.583, "c": 6.995, "beta": 129.26}, "sites": [["Ba", "2a", 0, 0, 0], ["Au", "2b", 0, 0.3352, 0.5], ["Au", "2b", 0, 0.6757, 0.5], ["Ge", "2a", 0, 0.4833, 0], ["Te", "4c", 0.193, 0.6616, 0.3841], ["Se", "4c", 0.1696, 0.3262, 0.9554]], "relaxed_in": "r²SCAN+rVV10", "starting_structure": "a calculated one from the Open Quantum Materials Database"}, "ground_state": {"method": "r²SCAN+rVV10", "program": "dft", "energy_above_hull_meV_per_atom": 83, "magnetic_order": "none"}, "notes_on_the_results": {"notes": ["Every transition is moved up by 0.23 eV, which makes the least direct gap 0.83 eV, as in HSE06. That is also its band gap.", "The transition across r²SCAN+rVV10's least direct gap, at the zone-boundary point k = (0, 1, 0), is weak: its Kane energy 2|p|²/m is 0.04 eV, as a mean over polarisations. The first transition at that point whose mean Kane energy is 1 eV or more lies 1.77 eV higher.", "Some polarisation reaches 1 per μm at 0.84 eV, and at 1.20 eV all of them do, a spread of 0.36 eV. The first polarisation lies nearly perpendicular to the bc plane and the last at 10° from c, 86° apart.", "Up to 8 eV, the mean ε₂, smoothed, has peaks of 1.0 at 1.0 eV, 4.4 at 2.1 eV, 9.7 at 2.9 eV and 11 at 5.1 eV.", "Light of 589 nm lies above the direct gap, so the index there is the real part of a complex one, which we haven't tested and which can change fast with the wavelength. The mean index rises by 0.2036 from 656 to 486 nm, for an Abbe number of 11.2, which doesn't count, since the crystal absorbs at or near those wavelengths.", "Sunlight (AM1.5G) offers 52.8 mA/cm² above the band gap of 0.83 eV, of which a film 500 nm thick on a mirror, with no reflection at its front, absorbs 48.1. With only the radiative loss of a perfect absorber with that gap, a film's efficiency would be 24.1%.", "The onsets share the error of HSE06's gap. In our tests on 27 semiconductors to which it gave under 1 eV, HSE06 missed the measured gap by 0.2 eV on average."]}, "run_times": {"this_property": ["HSE06 single point with band energies (8 atoms, 4×4×4 k-mesh, bands at 4 k-points): 53 s on 16 vCPUs (AMD EPYC).", "r²SCAN+rVV10 single point with independent-particle optics, 2 runs (8 atoms, 144 k-points): 78 s (1 k-point for the optics, 19 empty bands) and 12 min (48 empty bands) on 4 vCPUs (AMD EPYC).", "Together these used 68 vCPU-minutes."]}}